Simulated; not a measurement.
{"formula": "Al2GeTe4", "space_group": "I-4", "property": "large polarons", "method": {"name": "r²SCAN+rVV10, by Fröhlich's model and Feynman's solution of it, from the band masses, the Born charges and the vibrations at Γ, with the response to a field in r²SCAN", "program": "dft", "known_error": "In our tests on six simple semiconductors and halides, the electrons' coupling lay within 20% of the value that follows from measurements in five (listed by Devreese, arXiv:cond-mat/0004497) and was half of it in CuCl (whose measured phonon we took from memory), and holes, edges of d or f bands and compounds of Pb, Bi or Po weren't tested."}, "notes": ["Spin–orbit coupling is left out. Where an edge is made of the levels of Te, other than s levels, it can change that carrier's mass severalfold, and the other values change with the mass.", "Masses are in electron masses, at the polar phonons' energy from each band edge, and α is the Fröhlich coupling. The model leaves out short-range forces, which can trap a carrier whatever its α.", "Here k is in the reciprocal vectors of the cell that is given.", "The remaining notes are on the crystal's structure and ground state.", "Without spin–orbit coupling, a narrow gap in r²SCAN+rVV10 of a compound of Sb, Te, Hg or Tl can be too wide as well as too narrow."], "caution": "Some of these results are doubtful; see the notes after them.", "structure": {"cell": {"a": 6.385, "c": 11.414}, "sites": [["Al", "2a", 0, 0, 0], ["Al", "2c", 0, 0.5, 0.25], ["Ge", "2b", 0, 0, 0.5], ["Te", "8g", 0.2257, 0.2365, 0.8604]], "relaxed_in": "r²SCAN+rVV10", "starting_structure": "a calculated one from the Open Quantum Materials Database"}, "values": {"electron_frohlich_coupling": 0.677, "electron_polaron_binding_meV": 15, "electron_polaron_mass_m_e": 0.79, "hole_frohlich_coupling": 0.511, "hole_polaron_binding_meV": 11, "hole_polaron_mass_m_e": 0.46, "mean_longitudinal_polar_phonon_meV": 22}, "ground_state": {"method": "r²SCAN+rVV10", "program": "dft", "energy_above_hull_meV_per_atom": 98, "magnetic_order": "none"}, "notes_on_the_results": {"notes": ["ε∞ is 9.28 and ε₀ is 12.7, and 1/ε∞ − 1/ε₀, as a mean over directions, is 0.0287. The longitudinal polar modes that screen most lie between 6 and 41 meV. One mean stands for them only roughly.", "Electrons, at the zone-boundary point k = (0, 0, 1): the conductivity mass is 0.67, and α uses ⟨√m⟩² = 0.83. Summed over the polar modes, α is 0.68, and with a mean phonon of 22 meV the length √(ħ/2mω) is 14.3 Å. The polaron is bound by 15.2 meV, and its mass is 0.79. With the band's anisotropy, the coupling is taken to add to the polaron's mass as α = 0.89 would in a round band. By direction and band, the masses run from about 0.44 to 5.4 or more, so one mass stands for them only roughly.", "Holes, at the zone-boundary point k = (0.5, 0, 0.5): the conductivity mass is 0.41, and α uses ⟨√m⟩² = 0.47. Summed over the polar modes, α is 0.51, and with a mean phonon of 22 meV the length √(ħ/2mω) is 19.2 Å. The polaron is bound by 11.4 meV, and its mass is 0.46. With the band's anisotropy, the coupling is taken to add to the polaron's mass as α = 0.60 would in a round band. By direction and band, the masses run from about 0.26 to 1.6 or more, so one mass stands for them only roughly.", "In this method a strain lowers the structure's energy, so it is mechanically unstable, and these values are for it undistorted.", "With so narrow a calculated gap, ε∞ and a light band's mass can be far off, and the polarons' values with them."]}, "run_times": {"this_property": ["r²SCAN+rVV10 finite-difference Γ-point phonons with their ground state (7 atoms, 75 k-points): 23 s on 16 vCPUs (AMD EPYC).", "r²SCAN DFPT permittivity and Born charges with their ground state (7 atoms, 75 k-points, further k-points of its own for the field's response): 19 s on 16 vCPUs (Intel Xeon).", "r²SCAN+rVV10 single point with band energies (7 atoms, 5×5×5 k-mesh, bands at 49 k-points): 33 s on 4 vCPUs (Intel Xeon).", "r²SCAN+rVV10 single point with band energies (7 atoms, 5×5×5 k-mesh, bands at 189 k-points): 22 s on 16 vCPUs (Intel Xeon).", "Together these used 19 vCPU-minutes."]}}